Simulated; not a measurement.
{"formula": "Ag3SbS4", "space_group": "I-42m", "property": "a calculation that gave no result", "of": {"calculation": "a search for hops corrected by DFT", "settings": {"ion": "Ag", "by": "interstitial", "directions": 1}}, "method": {"name": "a search for hops corrected by DFT, for the crystal as relaxed in r²SCAN", "program": "UPET 0.3.1, and the DFT code"}, "notes": ["The remaining notes are on the crystal's structure and ground state.", "r²SCAN puts Cu's and Ag's filled d levels too high, so such a compound's gap is typically 0.6 to 1.1 eV too narrow, and can close."], "structure": {"cell": {"a": 5.813, "c": 11.484}, "sites": [["Ag", "2a", 0, 0, 0], ["Ag", "4d", 0, 0.5, 0.25], ["Sb", "2b", 0, 0, 0.5], ["S", "8i", 0.2356, 0.2356, 0.3796]], "relaxed_in": "r²SCAN", "starting_structure": "a calculated one from the Open Quantum Materials Database"}, "ground_state": {"method": "r²SCAN", "program": "dft", "energy_above_hull_meV_per_atom": 14, "magnetic_order": "none"}, "notes_on_the_results": {"notes": ["No barrier is given for interstitial Ag, since one candidate hop's saddle wasn't reached or wasn't sought, and the learned potential's rough energy halfway along it, 0.20 eV in this supercell, leaves open that this hop gives a lower path, once 0.14 eV is allowed for that energy's error. The search ran in the learned potential PET-MAD, in a supercell of 64 atoms that repeats every 11.6 Å, with the crystal's lattice held. The interstitial is made by adding Ag⁺, against a uniform background charge. As the potential relaxes it in this supercell, without DFT, the interstitial can rest in several forms. Form A is a pair of Ag atoms 2.78 Å apart that share one Ag1 site. Form B, which is 0.18 eV higher, is a pair of Ag atoms 2.80 Å apart that share one Ag1 site. Form C, which is 0.23 eV higher, is a pair of Ag atoms 2.81 Å apart that share one Ag1 site. Form D, which is 0.28 eV higher, is a pair of Ag atoms 2.77 Å apart that share one Ag2 site. In r²SCAN, form A is the lowest, and form B is 0.12 eV higher, form C is 0.22 eV higher and form D is 0.26 eV higher. Energies are counted from the interstitial's lowest form, and the potential's values, in the same supercell, are in brackets. Those values, all of the potential's other figures below and the lengths of the hops come from structures that the potential relaxed and DFT didn't. The interstitial's hops calculated in r²SCAN are one from form C to form D, in which 3 atoms move together, by 1.54, 1.09 and 1.03 Å, with its saddle at 0.25 eV (0.27); one from form C to form D, in which 3 atoms move together, by 1.92, 1.83 and 1.60 Å, at 0.28 eV (0.32). For the lowest interstitial, DFT's energy is that of a structure which the potential relaxed and DFT didn't. The potential's own energies, on structures that it relaxed and DFT didn't, give 0.32 eV in this supercell. Taken as they stand, DFT's give a path along ⟨111⟩ at 0.28 eV. That figure is at best an upper limit, and doesn't count as a value. The potential's own figures are also in doubt, since the interstitial's forms shift against each other by 0.22 eV between supercells of 64 and 320 atoms. Within one search, any second potential only recalculates the energies, with no atom moved, and its figures aren't given here."]}, "run_times": {"this_calculation": ["The learned potential PET-MAD, relaxations and nudged elastic bands for an interstitial's hops, then single points of the smaller cell in PET-OMat (65 atoms, at least 21 paths, minima and saddles relaxed again with 321 atoms): 26 min on 16 vCPUs (AMD EPYC).", "The learned potential PET-MAD, finite-difference Hessian to precondition DFT's steps, 6 runs (65 atoms): 56 to 61 s each on 4 vCPUs (AMD EPYC), summing to 5.8 min.", "r²SCAN single point, 11 runs (65 atoms, 4 k-points, charged cell): 14 to 22 s each on 16 vCPUs (AMD EPYC), summing to 3.4 min.", "Together these used 8.3 vCPU-hours."]}}